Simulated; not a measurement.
{"formula": "Ca2MgSi2O7", "space_group": "P2_1/c", "property": "surface energy and band edges", "of": {"face": "(1 0 -1)", "termination": "half a plane of O, with Ca at 0.18 Å, half a plane of O at 0.83 Å and Mg at 1.06 Å beneath it as cut"}, "method": {"name": "r²SCAN on a slab, with HSE06 for the band edges that are marked so", "program": "dft", "known_error": "In our tests on ten faces, ionisation energies were on average 0.4 eV off in HSE06 and 0.8 in r²SCAN, and up to 1.1 and 1.7 too low (MgO), and seven faces' affinities 0.3 and 0.4 eV off on average, and up to 0.9 and 1.2; the surface energy is untested."}, "notes": ["The band edges are the crystal's own, and leave out the face's states in the gap.", "The cut isn't flat, but goes round some atoms.", "The cut breaks 19.5 Ca–O (2.39 to 2.87 Å) and 2.8 Mg–O (1.90 Å) bonds per nm², for the two new faces together.", "The slab is bare and stoichiometric. A learned potential (PET-OMat) chose its cut and starting positions, from which r²SCAN relaxed it, with its middle held. A reconstruction may have been missed.", "The remaining notes are on the crystal's structure and ground state.", "The gap in r²SCAN is typically 20 to 30% too narrow, by our tests."], "caution": "Some of these results are doubtful; see the notes after them.", "values": {"surface_energy_J_per_m2": 1.1, "ionisation_energy_eV": 5.83, "electron_affinity_eV": 0.37, "ionisation_energy_hse06_eV": 6.62, "electron_affinity_hse06_eV": 0.11, "gap_at_face_eV": 4.48, "filled_surface_states_above_valence_top_eV": 0.22, "empty_surface_states_below_conduction_bottom_eV": 0.76, "tensile_surface_stress_averaged_over_directions_N_per_m": -0.2, "outer_atoms_move_out_from_slab_middle_A": {"O": -0.14}}, "structure": {"cell": {"a": 9.122, "b": 7.71, "c": 9.826, "beta": 121.43}, "sites": [["Ca", "4e", 0.0702, 0.2175, 0.026], ["Ca", "4e", 0.4187, 0.5536, 0.6987], ["Mg", "4e", 0.2155, 0.6052, 0.8882], ["Si", "4e", 0.1607, 0.541, 0.2878], ["Si", "4e", 0.3864, 0.2295, 0.4181], ["O", "4e", 0.0045, 0.0619, 0.6404], ["O", "4e", 0.1426, 0.5512, 0.4442], ["O", "4e", 0.179, 0.7287, 0.2243], ["O", "4e", 0.2503, 0.095, 0.2837], ["O", "4e", 0.3404, 0.0705, 0.8408], ["O", "4e", 0.3745, 0.2266, 0.5759], ["O", "4e", 0.432, 0.6856, 0.0671]], "relaxed_in": "r²SCAN", "starting_structure": "a calculated one from the Materials Project", "slab": {"atoms": 144, "thickness_A": 24.7, "surface_cell": {"a": 7.71, "b": 9.29, "gamma": 90.0}}}, "ground_state": {"method": "r²SCAN", "program": "dft", "energy_above_hull_meV_per_atom": 20, "magnetic_order": "none"}, "notes_on_the_results": {"notes": ["The lowest of the face's empty states lies only 1.13 eV under the vacuum level, and so may reach well outside the face."]}, "run_times": {"this_property": ["The learned potential PET-OMat, first guess at the structure, which DFT may not use (48 atoms): 17 s on 4 vCPUs (AMD EPYC).", "The learned potential PET-OMat, screening and relaxations of candidate slabs, 4 runs: from 2.2 min (at most 128 atoms, 1 face) to 15 min (at most 200 atoms, 6 faces) on 16 vCPUs (Intel Xeon), summing to 30 min.", "r²SCAN relaxation in a fixed cell, 6 runs (6 k-points, cell with vacuum): from 31 s (96 atoms, 8 steps) to 2.9 min (144 atoms, 8 steps) on 16 vCPUs, summing to 8.3 min.", "r²SCAN single point, 11 runs: from 13 s (48 atoms, 3×3×3 k-mesh) to 2.6 min (144 atoms, 9 k-points, cell with vacuum) on 16 vCPUs, summing to 8.3 min.", "r²SCAN single point with band energies, 4 runs: from 6 s (48 atoms, 20 k-points, bands at 1 k-point) to 4.6 min (144 atoms, 9 k-points, bands at 14 k-points, cell with vacuum) on 16 vCPUs, summing to 11 min.", "r²SCAN single point with band energies (48 atoms, 8 k-points, bands at 1 k-point): 24 s on 4 vCPUs (Intel Xeon).", "HSE06 single point with band energies (48 atoms, 8 k-points, bands at 1 k-point): 19 s on 16 vCPUs (AMD EPYC).", "HSE06 single point, 2 runs (96 atoms, 4 k-points, cell with vacuum): 88 s to 2.9 min each on 16 vCPUs.", "Together these used 17 vCPU-hours.", "These runs were for 3 cuts of its faces together."]}}